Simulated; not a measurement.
{"formula": "NdCuGa3", "space_group": "I4mm", "property": "optical response and colour of a metal", "method": {"name": "r²SCAN", "program": "our DFT code", "known_error": "In our tests on 21 metals, its reflectance near 633 nm missed the measured one by 4 percentage points in the median, but by 19 to 28 in copper, TiN and AuAl₂, and in an earlier test by 38 in VN."}, "notes": ["The spectrum is that of independent particles, without local fields or spin–orbit coupling. The free electrons' damping isn't calculated, but taken as 0.1 eV. The transitions between bands are smeared by 0.1 eV, and their lifetimes, which would smooth peaks and dips, are left out.", "A reflectance is a flat surface's at normal incidence, and the colour is that of its mirror reflection in daylight. They and ε are means over polarisations. The film is free-standing and has that mean ε, and the sunlight is AM1.5G. The sphere is far smaller than the wavelength, and a value for a range is a mean over photon energy. The dip is the lowest clear local minimum from 390 to 750 nm, and its place is only rough.", "r²SCAN puts the filled d bands of Cu too high, so any transitions from them begin too low, in a true metal by some tenths of an eV. The 4f electrons of Nd are held in the core, so every transition from or to them is missing.", "The lowest plasmon is taken as the first energy at which ε₁ rises through zero with an ε₂ under 2, or under 5 if that zero is sharp. The strongest peak of energy loss can lie far higher. Over 8 eV ε₁ often grazes zero, so the plasmon can be many eV wide, and another zero could have counted. Its energy hasn't been tested against measurement.", "The remaining notes are on the crystal's structure and ground state.", "Nd is calculated as trivalent, with its 4f electrons held in the core, so their moment and levels are left out. Its PAW file is pslibrary's, regenerated with an added f projector that was set by agreement with VASP."], "caution": "The crystal's structure or ground state is in some doubt; see the notes after the results.", "structure": {"cell": {"a": 4.204, "c": 10.386}, "sites": [["Nd", "2a", 0, 0, 0], ["Cu", "2a", 0, 0, 0.3644], ["Ga", "2a", 0, 0, 0.5927], ["Ga", "4b", 0, 0.5, 0.2482]], "relaxed_in": "r²SCAN", "starting_structure": "a measured one from the Crystallography Open Database"}, "values": {"unscreened_plasma_energy_of_free_electrons_eV": 4.92, "least_unscreened_plasma_energy_over_polarisations_eV": 4.21, "polarisation_of_plasmon_and_onset": "across c", "lowest_plasmon_eV": 13.88, "interband_onset_eV": null, "reflectance_percent": {"450 nm": 58, "550 nm": 59, "633 nm": 60, "650 nm": 58}, "permittivity_at_633_nm": {"ε1": 0.9, "ε2": 32}, "dip_in_reflectance": {"wavelength_nm": 700, "reflectance_percent": 55}, "interband_ε2": {"0.5 eV": 36, "0.75 eV": 46, "1 eV": 37, "1.25 eV": 41, "1.5 eV": 28, "2 eV": 31, "3 eV": 17, "5 eV": 8.2}, "colour_CIELAB": {"L*": 82, "a*": 0, "b*": 2, "C*": 2}, "sunlight_absorbed_by_an_opaque_piece_percent": 38, "daylight_through_a_10_nm_film_percent": 17, "width_of_hyperbolic_range_eV": 0.0, "absorption_of_a_small_sphere_in_water_um2_per_um3": {"400 to 700 nm": 12, "700 to 1350 nm": 4.5}, "mean_interband_ε2_from_800_to_2500_nm": 39}, "ground_state": {"method": "r²SCAN", "program": "our DFT code", "energy_above_hull_meV_per_atom": 0, "magnetic_order_without_4f_moments": "none"}, "notes_on_the_results": {"notes": ["The free electrons' plasma energy is 4.92 eV (5.2 across c and 4.2 along c). The plasmon is given for light polarised across c, where the crystal conducts best. That polarisation's ε₁ first rises through zero at 0.90 eV, but with an ε₂ of 37 that is too damped to count as a plasmon. The lowest zero that is sharp, or has little loss, is the plasmon at 13.88 eV.", "Up to 8 eV, the mean ε₂ of the transitions between bands has local peaks of 46 at 0.7 eV and 32 at 2.0 eV. For light polarised across c, the ε₂ of the transitions between bands is already over 1 at 0.3 eV, the lowest energy that is looked at, so no onset is given. A clear window, in which it stays under 1 just above the plasmon, is looked for only where the plasmon lies under 5 eV.", "At 633 nm, depending on the polarisation, it reflects 63% across c and 55% along c, a contrast of 8 points.", "The absorption of a small sphere of it in water has no strong, clear peak between 0.5 and 5 eV, but rises to 63 μm² per μm³ by 5 eV. The sphere's plasmon needs ε₁ near −3.5 and a small ε₂.", "From 1.98 eV to 2.84 eV, ε₁ is negative for one polarisation and positive for another, and that is the widest of several such stretches. But to count as hyperbolic it has to be larger in size than ε₂ in both, and no such range is 0.05 eV wide. Within that stretch it comes nearest at 2.28 eV, where ε is −6.4 + 26i across c and 1.4 + 20i along c.", "The remaining notes are on the crystal's structure and ground state.", "Learned potentials relaxed some other structures of this formula and put them higher, and DFT didn't calculate them, so one may still be lower."]}, "run_times": {"this_property": ["Our DFT code, r²SCAN single point with independent-particle optics (5 atoms, 600 k-points, 33 empty bands): 5.3 min on 4 vCPUs (AMD EPYC)."]}}